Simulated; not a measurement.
{"formula": "Ca5YAu6", "space_group": "Immm", "property": "optical response and colour of a metal", "method": {"name": "r²SCAN", "program": "dft", "known_error": "In our tests on 21 metals, its reflectance near 633 nm missed the measured one by 4 percentage points in the median, but by 19 to 28 in copper, TiN and AuAl₂, and in an earlier test by 38 in VN."}, "notes": ["The spectrum is that of independent particles, without local fields or spin–orbit coupling. The free electrons' damping isn't calculated, but taken as 0.1 eV. The transitions between bands are smeared by 0.1 eV, and their lifetimes, which would smooth peaks and dips, are left out.", "A reflectance is a flat surface's at normal incidence, and the colour is that of its mirror reflection in daylight. They and ε are means over polarisations. The film is free-standing and has that mean ε, and the sunlight is AM1.5G. The sphere is far smaller than the wavelength, and a value for a range is a mean over photon energy. The dip is the lowest clear local minimum from 390 to 750 nm, and its place is only rough.", "r²SCAN puts the filled d bands of Au too high, so any transitions from them begin too low, in a true metal by some tenths of an eV.", "The lowest plasmon is taken as the first energy at which ε₁ rises through zero with an ε₂ under 2, or under 5 if that zero is sharp. The strongest peak of energy loss can lie far higher. Over 8 eV ε₁ often grazes zero, so the plasmon can be many eV wide, and another zero could have counted. Its energy hasn't been tested against measurement."], "structure": {"cell": {"a": 5.101, "b": 7.166, "c": 15.336}, "sites": [["Ca", "2a", 0, 0, 0], ["Ca", "4i", 0, 0, 0.3286], ["Ca", "4j", 0.5, 0, 0.1645], ["Y", "2d", 0.5, 0, 0.5], ["Au", "4h", 0, 0.2316, 0.5], ["Au", "8l", 0, 0.2573, 0.1612]], "relaxed_in": "r²SCAN", "starting_structure": "a calculated one from the Alexandria database"}, "values": {"unscreened_plasma_energy_of_free_electrons_eV": 5.49, "least_unscreened_plasma_energy_over_polarisations_eV": 4.87, "polarisation_of_plasmon_and_onset": "along b", "lowest_plasmon_eV": 10.96, "interband_onset_eV": null, "reflectance_percent": {"450 nm": 43, "550 nm": 38, "633 nm": 69, "650 nm": 72}, "permittivity_at_633_nm": {"ε1": -5.8, "ε2": 3.5}, "dip_in_reflectance": {"wavelength_nm": 520, "reflectance_percent": 31}, "interband_ε2": {"0.5 eV": 54, "0.75 eV": 15, "1 eV": 7.3, "1.25 eV": 5.0, "1.5 eV": 4.1, "2 eV": 3.1, "3 eV": 6.4, "5 eV": 5.9}, "plasmonic_quality_−ε1/ε2_at_633_nm": 1.6, "colour_CIELAB": {"L*": 72, "a*": 23, "b*": 4, "C*": 23}, "sunlight_absorbed_by_an_opaque_piece_percent": 30, "daylight_through_a_10_nm_film_percent": 62, "width_of_hyperbolic_range_eV": 0.0, "absorption_of_a_small_sphere_in_water_um2_per_um3": {"400 to 700 nm": 39, "700 to 1350 nm": 4.4}, "mean_interband_ε2_from_800_to_2500_nm": 12}, "ground_state": {"method": "r²SCAN", "program": "dft", "energy_above_hull_meV_per_atom": 33, "magnetic_order": "none"}, "notes_on_the_results": {"notes": ["The free electrons' plasma energy is 5.49 eV (5.5 along a, 6.0 along b and 4.9 along c). The plasmon is given for light polarised along b, where the crystal conducts best. That polarisation's ε₁ first rises through zero at 2.31 eV, but with an ε₂ of 4.8 that is too damped to count as a plasmon. With such a loss a zero counts only if its width is under a fifth of its energy, and this one's width is 0.70 eV. The lowest zero that is sharp, or has little loss, is the plasmon at 10.96 eV.", "Up to 8 eV, the mean ε₂ of the transitions between bands has local peaks of 8.1 at 2.7 eV, 6.1 at 5.1 eV and 5.3 at 7.3 eV. For light polarised along b, the ε₂ of the transitions between bands is already over 1 at 0.3 eV, the lowest energy that is looked at, so no onset is given. A clear window, in which it stays under 1 just above the plasmon, is looked for only where the plasmon lies under 5 eV.", "At 633 nm, by axis, ε is −5.8 + 3.5i along a, −4.8 + 3.7i along b and −6.7 + 3.3i along c. Depending on the polarisation, it reflects 70% along a, 63% along b and 74% along c, a contrast of 11 points.", "Between 0.5 and 5 eV, a small sphere of it in water absorbs with its most prominent peak at 2.08 eV, where its cross-section for each volume is 61 μm² per μm³ and ε is −4.2 + 3.3i for the polarisation that absorbs most. The sphere's plasmon needs ε₁ near −3.5 and a small ε₂.", "From 4.02 eV to 4.20 eV, ε₁ is negative for one polarisation and positive for another, and that is the widest of several such stretches. But to count as hyperbolic it has to be larger in size than ε₂ in both, and no such range is 0.05 eV wide. Within that stretch it comes nearest at 4.08 eV, where ε is −0.03 + 4.9i along a, −0.15 + 4.7i along b and 0.32 + 4.8i along c."]}, "run_times": {"this_property": ["r²SCAN single point with independent-particle optics (12 atoms, 240 k-points, 120-point k-mesh for the optics, 199 bands, k·p interpolation between the k-points): 4.3 min on 4 vCPUs (AMD EPYC)."]}}